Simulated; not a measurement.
{"formula": "NpBr4", "space_group": "C2/m", "property": "Mössbauer parameters", "of": {"nucleus": "237Np"}, "method": {"name": "r²SCAN+rVV10", "program": "dft", "known_error": "In our tests its isomer shifts missed 6 measured ones by 6 mm/s on average, of a range of 92."}, "notes": ["The parameters are for atoms at rest. They are calculated with harder PAW data than usual. Velocities are for the γ ray of 59.54 keV. The coupling is eQVzz, for the ground level's tabulated quadrupole moment Q of +3886 mb (Stone, IAEA, INDC(NDS)-0833, 2021).", "The isomer shift is against NpAl₂, from the density at the nucleus by a straight line that is fitted to the measured shifts of 6 sites. So few sites, of which only one is in a metal, make the known error itself unsure. The one of Np(VI) was missed by 16 mm/s when it was left out of the fit. We haven't compared this nucleus's calculated couplings with measured ones.", "Spin–orbit coupling is left out, which can move the gradients at and beside Np. In our tests it moved some heavy elements' by next to nothing, and Bi's in Bi₂Se₃ by over half.", "The gradients are those of the magnetic state, whose order, uneven filling of the orbitals or slight distortion can give a site a gradient or an asymmetry that the structure's symmetry forbids.", "The remaining notes are on the crystal's structure and ground state.", "A partly filled 5f shell has several states in r²SCAN, and a calculation can end in one that is up to 0.1 eV per atom above the lowest, with another gap and another ranking of the magnetic orders.", "The ground state's moments on neptunium are the spins alone, without the orbital moments that spin–orbit coupling brings. The real moments on neptunium, and their order, may be quite different, or they may vanish.", "r²SCAN puts the filled 5f levels of neptunium too high and the empty ones too low, so the real gap may be much wider than r²SCAN's, as it was by 1.5 to 2 eV in our tests of three dioxides.", "With spin–orbit coupling a gap in r²SCAN+rVV10 is usually too narrow, so it needn't be nearer the real one than the gap without.", "r²SCAN+rVV10 can choose the wrong magnetic order, or give one to a crystal that really has none."], "caution": "The crystal's structure or ground state is in some doubt; see the notes after the results.", "values": {"sites": {"Np": {"isomer_shift_mm_per_s": 1, "quadrupole_coupling_mm_per_s": null}}}, "structure": {"cell": {"a": 11.186, "b": 8.754, "c": 6.936, "beta": 98.47}, "sites": [["Np", "4i", 0.1955, 0, 0.4464], ["Br", "4i", 0.0603, 0, 0.7574], ["Br", "4i", 0.3346, 0, 0.1696], ["Br", "8j", 0.1389, 0.3063, 0.3108]], "relaxed_in": "r²SCAN+rVV10", "starting_structure": "a calculated one, made by putting other elements into a structure from the Materials Project or the Crystallography Open Database and relaxing it with the learned potential PET-OMat"}, "ground_state": {"method": "r²SCAN+rVV10", "program": "dft", "energy_above_hull_meV_per_atom": 10, "magnetic_order": "ferromagnetic", "kind_of_order_is_decided_in_this_method": false}, "notes_on_the_results": {"notes": ["At Np the calculation gives a quadrupole coupling eQVzz of −21.33 mm/s, from Vzz = −10.9 towards a neighbouring Br and η = 0.13, with Vzz in 10²¹ V/m².", "No quadrupole coupling is given as a value, since the f shell may be partly filled, and this calculation can't be relied on for which of its orbitals are filled.", "No hyperfine field is given, since at Np it usually comes mostly from the 5f electrons' orbital moment, which needs spin–orbit coupling.", "The remaining notes are on the crystal's structure and ground state.", "The crystal lies 10 meV per atom above another structure of this formula, one built by analogy with a form of ThBr₄, in space group I4_1/a.", "The magnetic order is undecided, since the lowest states are too close to rank with confidence.", "The magnetic order is in doubt, since the runs that ranked the orders may have filled the orbitals differently."]}, "run_times": {"this_property": ["r²SCAN+rVV10 single point with electric field gradients (10 atoms, 135 k-points, spin-polarised, 800 eV cutoff): 1.9 min on 16 vCPUs (AMD EPYC)."]}}